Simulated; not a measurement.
{"formula": "Mn2Sb3", "space_group": "R-3c", "property": "electric field gradients and quadrupole couplings", "method": {"name": "r²SCAN", "program": "dft", "known_error": "In our tests on 74 crystals, none a known magnet or with a U, 83 quadrupole couplings lay typically 10% from the measured ones, but small ones can be far off, and in four salts with nearly degenerate d orbitals Fe's Mössbauer splittings were mostly 1.6 to 3 times too large."}, "notes": ["The gradients are for atoms at rest. Vzz is the tensor's principal value of largest size. A coupling is the size of eQVzz/h, for the isotope's tabulated quadrupole moment Q (Stone, IAEA, INDC(NDS)-0833, 2021).", "Spin–orbit coupling is left out, which can move the gradients at and beside Sb. In our tests it moved some heavy elements' by next to nothing, and Bi's in Bi₂Se₃ by over half.", "The remaining notes are on the crystal's structure and ground state.", "r²SCAN can give a metal moments that are too large, or that the real one lacks, and can choose the wrong order.", "r²SCAN's large moments on Mn made several metals' volumes over 5% too large in our tests."], "caution": "Some of these results are doubtful; see the notes after them.", "structure": {"cell": {"a": 7.024, "c": 16.419}, "sites": [["Mn", "12c", 0, 0, 0.1633], ["Sb", "18e", 0.3371, 0, 0.25]], "relaxed_in": "r²SCAN", "starting_structure": "a calculated one from the Alexandria database"}, "values": {"sites": {"Mn": {"Vzz_1e21_V_per_m2": -0.48, "asymmetry": 0.0, "isotope": "55Mn", "quadrupole_coupling_size_MHz": 3.86, "highest_NQR_line_MHz": 1.16}, "Sb": {"Vzz_1e21_V_per_m2": 24.2, "asymmetry": 0.26, "isotope": "121Sb", "quadrupole_coupling_size_MHz": 318, "highest_NQR_line_MHz": 94.0}}}, "ground_state": {"method": "r²SCAN", "program": "dft", "energy_above_hull_meV_per_atom": 118, "magnetic_order": "antiferromagnetic"}, "notes_on_the_results": {"notes": ["By Löwdin's projections, Sb's p orbital along the axis of Vzz holds 1.05 electrons, and the two across it 1.26 each on average. These counts move charge from anions to cations, so they compare only between sites with like neighbours, and to about 0.03 electron. In our tests such counts followed large changes of a gradient, but not always those of about 10%.", "At Mn, a coarser mesh of k-points may change the gradient by up to a quarter, or by 0.04 × 10²¹ V/m² where it is small.", "The gradients are those of the magnetic state, whose order, uneven filling of the orbitals or slight distortion can give a site a gradient or an asymmetry that the structure's symmetry forbids. Where it makes a site's atoms differ, the largest is given. Vzz runs from +19.0 to +24.2 at Sb and from −0.48 to +0.14 at Mn. An NQR line leaves out the hyperfine field of that order, which would split it.", "The remaining notes are on the crystal's structure and ground state.", "In its magnetic order, a distortion shifts atoms by up to 0.02 Å, which is averaged out in the structure that is given."]}, "run_times": {"this_property": ["r²SCAN single point with electric field gradients, 2 runs (20 atoms, spin-polarised): 34 s (196 k-points) and 80 s (500 k-points) on 16 vCPUs (AMD EPYC).", "r²SCAN single point (20 atoms, 196 k-points, spin-polarised): 52 s on 16 vCPUs (AMD EPYC).", "Together these used 44 vCPU-minutes."]}}